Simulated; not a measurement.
{"formula": "CdCO3", "space_group": "R-3c", "property": "relaxed structure and ground state", "method": {"name": "revPBE+D3", "program": "dft", "in_general": "The crystal is relaxed with density functional theory in a plane-wave PAW code, using revPBE+D3, with spin. That is revPBE, a GGA functional, with the D3(BJ) correction for dispersion forces. DFT starts from a learned potential's guess (PET-MAD or PET-OMat) where that lies near the starting structure, and from the starting structure too where the guess goes far. A few collinear magnetic orders are tried wherever a moment survives, and the relaxation keeps the starting symmetry unless such an order lowers it. All this is at 0 K, for perfectly ordered crystals, without zero-point energy, spin–orbit coupling or a Hubbard U."}, "structure": {"cell": {"a": 5.013, "c": 16.309}, "sites": [["Cd", "6b", 0, 0, 0], ["C", "6a", 0, 0, 0.25], ["O", "18e", 0.2586, 0, 0.25]], "relaxed_in": "revPBE+D3", "starting_structure": "a measured one from the Crystallography Open Database", "before_relaxation": {"space_group": "R-3c", "cell": {"a": 4.92, "c": 16.298}, "sites": [["Cd", "6b", 0, 0, 0], ["C", "6a", 0, 0, 0.25], ["O", "18e", 0.2614, 0, 0.25]]}}, "values": {"volume_Å3_per_atom": 11.83, "density_g_per_cm3": 4.84, "formation_energy_eV_per_atom": -1.31, "band_gap_eV": 2.83, "least_direct_gap_eV": 3.78, "magnetic_order": "none"}, "measured": ["Measured at an unlisted temperature: a = 4.920 Å and c = 16.298 Å (American Mineralogist 46, 1283, 1961; COD 9000100). The relaxed volume is 3.9% larger. In the measured cell, the relaxed fractional coordinates put every atom within 0.02 Å of its measured place."], "notes_on_the_results": {"notes": ["Relaxed CdCO₃: space group R-3c, 10 atoms in the primitive cell, 11.83 Å³ per atom, 4.84 g/cm³", "Neighbours: Cd has 6 O at 2.32 Å [CdO₆ octahedron]. C has 3 O at 1.30 Å. O has 1 C at 1.30 Å and 2 Cd at 2.32 Å. The shortest Cd–Cd distance is 3.97 Å.", "Formation energy: −1.310 eV per atom, from hcp Cd (space group P6_3/mmc), graphite (space group P6_3/mmc) and O₂ molecules.", "Magnetism: no moments survive from a start with parallel spins.", "Band gap (revPBE+D3): 2.83 eV, indirect, from the zone-boundary point k = (0, 0.5, 1) to Γ. The least direct gap is 3.78 eV, at a point near k = (0.01, 0.07, 0.01). Here k is in the reciprocal axes of the conventional cell."]}, "run_times": {"this_calculation": ["revPBE+D3 single point, 2 runs (10 atoms): 4 s (432 k-points) and 5 s (108 k-points, spin-polarised) on 4 vCPUs (AMD EPYC).", "revPBE+D3 relaxation (10 atoms, 108 k-points, 5 steps): 7 s on 4 vCPUs (AMD EPYC).", "revPBE+D3 single point with band energies, 4 runs (10 atoms, 108 k-points): from 3 s (bands at 8 k-points) to 4 s (bands at 65 k-points) on 4 vCPUs (AMD EPYC), summing to 13 s.", "s-dftd3, D3 dispersion energies at several volumes (10 atoms): 1 s on 4 vCPUs (Intel Xeon).", "Together these used 2.0 vCPU-minutes."]}}